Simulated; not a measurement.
{"formula": "Eu(NO3)(OH)2", "space_group": "P2_1", "property": "magnetic ground state among collinear orders", "method": {"name": "r²SCAN+rVV10", "program": "dft", "known_error": "On compounds whose moments are Eu's in our tests, it told rightly whether a magnet has a net moment or is an antiferromagnet in 40 of 65, gave a net moment to 25 of the 51 antiferromagnets, and gave moments to all 6 that have no magnetic order. Its competing phases and elements may have used any of our builds. Put on one zero, their energies agreed within 0.13 meV per atom in nine of ten, but about one magnetic run in fifty ended in another state."}, "notes": ["The moments are spins alone, and a site's is that within a sphere whose radius is about 0.4 of its atom's shortest bond.", "r²SCAN puts Eu's filled 4f levels too high, which narrows the gap of a compound of divalent Eu or closes it, and its volume can be 5% too small. It also binds trivalent Eu too weakly, by about 0.6 eV for each Eu atom beyond its usual error, in our test against measurement.", "Beside the open 4f shell of trivalent Ce, Eu or Yb, the gap in r²SCAN+rVV10 usually opens at the 4f levels, and was 4 to 8 times too narrow in our tests on five oxides."], "caution": "Some of these results are doubtful; see the notes after them.", "structure": {"cell": {"a": 6.224, "b": 3.759, "c": 7.63, "beta": 97.96}, "sites": [["Eu", "2a", 0.2318, 0, 0.4044], ["N", "2a", 0.2818, 0.3843, 0.0643], ["H", "2a", 0.1048, -0.0038, 0.7684], ["H", "2a", 0.3352, 0.4786, 0.6888], ["O", "2a", 0.028, 0.0041, 0.6488], ["O", "2a", 0.1576, 0.1222, 0.0679], ["O", "2a", 0.3161, 0.5226, 0.9261], ["O", "2a", 0.3736, 0.5013, 0.213], ["O", "2a", 0.3748, 0.4939, 0.5706]], "relaxed_in": "r²SCAN+rVV10", "starting_structure": "a guess, made by putting other elements into another crystal's structure, and relaxing or resizing it with learned potentials"}, "values": {"magnetic_order": "antiferromagnetic", "kind_of_order_is_decided_in_this_method": false, "net_moment_μB_per_formula_unit": 0.0, "site_moments_μB": {"Eu": [5.96, -5.96]}, "list_of_orders": [{"order": "the ground state's order (spins opposed in none of the Eu–Eu pairs at 3.76 Å, none at 3.89 Å, all at 3.93 Å and none at 6.71 Å)", "energy_meV_per_magnetic_atom": -0.3}, {"order": "spins opposed in none of the Eu–Eu pairs at 3.76 Å, none at 3.89 Å, all at 3.93 Å and all at 6.71 Å", "energy_meV_per_magnetic_atom": -0.3}, {"order": "spins opposed in none of the Eu–Eu pairs at 3.76 Å, all at 3.89 Å, all at 3.93 Å and none at 6.71 Å", "energy_meV_per_magnetic_atom": 0.0}, {"order": "spins opposed in none of the Eu–Eu pairs at 3.76 Å, all at 3.89 Å, all at 3.93 Å and all at 6.71 Å", "energy_meV_per_magnetic_atom": 0.0}, {"order": "parallel spins", "energy_meV_per_magnetic_atom": 0}, {"order": "spins opposed in all of the Eu–Eu pairs at 3.76 Å, half at 3.89 Å, half at 3.93 Å and half at 6.71 Å", "energy_meV_per_magnetic_atom": 4.2}]}, "ground_state": {"method": "r²SCAN+rVV10", "program": "dft", "energy_above_hull_meV_per_atom": 0}, "notes_on_the_results": {"notes": ["By their coarse meshes of k-points, the list's energies can be several meV off.", "Its Eu has a moment of about 6 μB, which marks it as trivalent, or nearly so. The real trivalent ion has no moment in its ground state, since its orbital moment, which is left out here, cancels its spin. r²SCAN+rVV10 also puts its one empty majority-spin 4f level at or just above the Fermi level, which closes any real gap or makes it far too narrow.", "The magnetic order is undecided, since the lowest states are too close to rank with confidence. One of them has a net moment of 6.0 μB per formula unit, and the values are for another. Spins are parallel out to 3.89 Å, and opposed in all of the Eu–Eu pairs at 3.93 Å. The spins form alternating (102) layers, 3.0 Å apart.", "This is the lowest state found from 11 collinear starts. The list's distances and energies, per Eu, are from rougher runs with fewer k-points, on the structure relaxed from parallel spins. With the full k-points, and relaxed only where that promised a gain, this state lies 0.3 meV per Eu below parallel spins. Relaxing this order promised next to no gain, so its structure is the one to which the parallel start relaxed. The gap depends on the order: in r²SCAN+rVV10 and on the same k-points, another state, with a net moment of 6.0 μB per formula unit, has a gap that is 0.11 eV narrower. In the rougher runs, an opposed order at 0.0 meV per Eu has a gap in r²SCAN+rVV10 that is 0.17 eV wider than parallel spins'. The list leaves out further states, from 0.0 up."]}}